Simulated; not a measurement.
{"formula": "Mg2As2O7", "space_group": "C2/m", "property": "electric field gradients and quadrupole couplings", "method": {"name": "r²SCAN", "program": "dft", "known_error": "In our tests on 74 crystals, 83 quadrupole couplings of various elements lay typically 10% from the measured ones, and within 25% four times in five, though small ones can be far off."}, "notes": ["The gradients are for atoms at rest. Vzz is the tensor's principal value of largest size. A coupling is the size of eQVzz/h, for the isotope's tabulated quadrupole moment Q (Stone, IAEA, INDC(NDS)-0833, 2021). A site's number counts its element's sites in the structure's order.", "The remaining notes are on the crystal's structure and ground state.", "The gap in r²SCAN is typically 20 to 30% too narrow, by our tests."], "values": {"sites": {"Mg": {"Vzz_1e21_V_per_m2": 1.24, "asymmetry": 0.31, "isotope": "25Mg", "quadrupole_coupling_size_MHz": 5.98, "highest_NQR_line_MHz": 1.76}, "As": {"Vzz_1e21_V_per_m2": 16.5, "asymmetry": 0.05, "Vzz_axis": "towards a neighbouring O", "isotope": "75As", "quadrupole_coupling_size_MHz": 124, "highest_NQR_line_MHz": 61.9}, "O1": {"Vzz_1e21_V_per_m2": 18.0, "asymmetry": 0.04, "isotope": "17O", "quadrupole_coupling_size_MHz": 11.1, "highest_NQR_line_MHz": 3.33}, "O2": {"Vzz_1e21_V_per_m2": 13.4, "asymmetry": 0.19, "isotope": "17O", "quadrupole_coupling_size_MHz": 8.33, "highest_NQR_line_MHz": 2.48}, "O3": {"Vzz_1e21_V_per_m2": 13.7, "asymmetry": 0.24, "isotope": "17O", "quadrupole_coupling_size_MHz": 8.49, "highest_NQR_line_MHz": 2.52}}}, "structure": {"cell": {"a": 6.564, "b": 8.528, "c": 4.773, "beta": 103.41}, "sites": [["Mg", "4g", 0, 0.3109, 0], ["As", "4i", 0.2344, 0, 0.4014], ["O", "2c", 0, 0, 0.5], ["O", "4i", 0.4025, 0, 0.7255], ["O", "8j", 0.2338, 0.1639, 0.2093]], "relaxed_in": "r²SCAN", "starting_structure": "a measured one from the Crystallography Open Database"}, "ground_state": {"method": "r²SCAN", "program": "dft", "energy_above_hull_meV_per_atom": 0, "magnetic_order": "none"}, "notes_on_the_results": {"notes": ["By Löwdin's projections, As's p orbital along the axis of Vzz holds 0.64 electrons, and the two across it 0.66 each on average. These counts move charge from anions to cations, so they compare only between sites with like neighbours, and to about 0.03 electron. So small an imbalance says little about the gradient."]}, "run_times": {"this_property": ["r²SCAN single point with electric field gradients (11 atoms, 288 k-points): 12 s on 4 vCPUs (Intel Xeon).", "r²SCAN single point (11 atoms, 288 k-points): 10 s on 4 vCPUs (AMD EPYC).", "Together these used 88 vCPU-seconds."]}}